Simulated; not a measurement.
{"formula": "Y2Cu3Zn2", "space_group": "C2/m", "property": "plasma frequency and Fermi velocity", "method": {"name": "r²SCAN", "program": "The DFT code and BoltzTraP2 26.3.1", "known_error": "In our tests on 28 metals, its plasma frequencies missed the measured ones by 13% in the median and were mostly too high, most of all in the magnets Fe and FeSn, at 1.7 and 2.6 times the measured."}, "notes": ["BoltzTraP2 interpolated the bands from 3473 irreducible k-points. The sums over the Fermi surface are at 300 K, without spin–orbit coupling. The plasma frequency is Drude's, unscreened. All electrons are taken to have one mean free path λ, which isn't calculated. Correlations that make electrons heavier are left out."], "structure": {"cell": {"a": 9.973, "b": 4.094, "c": 6.468, "beta": 111.34}, "sites": [["Y", "4i", 0.3603, 0, 0.2376], ["Cu", "2a", 0, 0, 0], ["Cu", "4i", 0.1046, 0, 0.4207], ["Zn", "4i", 0.3491, 0, 0.7626]], "relaxed_in": "r²SCAN", "starting_structure": "a calculated one from the Alexandria database"}, "values": {"plasma_frequency_eV": 4.18, "rms_fermi_velocity_1e5_m_per_s": 3.99, "resistivity_times_mean_free_path_1e-16_ohm_m2": 13.1, "lowest_plasma_frequency_eV": 3.13, "highest_plasma_frequency_eV": 5.44, "resistivity_times_mean_free_path_along_best_axis_1e-16_ohm_m2": 8.65, "resistivity_times_mean_free_path_along_worst_axis_1e-16_ohm_m2": 19.4}, "ground_state": {"method": "r²SCAN", "program": "dft", "energy_above_hull_meV_per_atom": 60, "magnetic_order": "none"}, "notes_on_the_results": {"notes": ["The plasma frequency is 5.44 eV along b, 3.59 at 23° from the normal to the ab plane and 3.13 at 3° from [10−1], with a root mean square of 4.18. On their own k-mesh, these sums have 0.74 states per eV and atom at the Fermi level.", "The resistivity times λ is 8.65 × 10⁻¹⁶ Ω m² along b, 16.2 at 17° from [101] and 19.4 at 9° from [10−1], with a harmonic mean of 13.1."]}, "run_times": {"this_property": ["r²SCAN single point with band energies, 9 runs (7 atoms, 392 k-points): from 9 s (bands at 320 k-points) to 27 s (bands at 1,214 k-points) on 16 vCPUs (AMD EPYC), summing to 2.4 min.", "BoltzTraP2, band interpolation and Boltzmann transport, 3 runs (7 atoms, 5 bands): from 5 s (164 irreducible k-points) to 14 s (1,214 irreducible k-points) on 4 vCPUs (AMD EPYC), summing to 26 s.", "BoltzTraP2, band interpolation and Boltzmann transport (7 atoms, 5 bands, 3,473 irreducible k-points): 38 s on 32 vCPUs (AMD EPYC).", "Together these used 61 vCPU-minutes."]}}